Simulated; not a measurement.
{"series": "Loss of X from Ga(NH2)2X as a radical, in the gas", "what_changes": "the ligand X", "about": "These values are gathered from the members' own records, and the series may have further members that aren't given here. A pair of members is compared in the methods that have both. The methods disagree on it if two put it in opposite orders, each by more than any stated margin, and it's otherwise too close to tell if one is within that margin. Signs are counted likewise. A percentage is null where the mean size is within the margin. Agreement between methods doesn't show that they're right.", "quantities": [{"quantity": "the reaction's enthalpy at 298 K, in kJ/mol", "methods_and_checks": ["Single points, in Gaussian bases, on PBE0-D3(BJ) structures, with shared vibrational and spin–orbit terms. CCSD(T) is in a triple-zeta basis, with MP2's correction to quadruple zeta. A member may never have been made. The check that follows covers only the members that are marked as within it. On 36 measured main-group bond enthalpies (nearly all to H, halogens or alkyls, and none of them to Ga or In), ωB97M-V is off by a mean of 10 kJ/mol (3.1%), and passes the marks that were set beforehand."], "members": [{"member": "GaMe(NH2)2 (X = Me)", "note": "In PBE0-D3(BJ), GaMe(NH2)2 keeps 1 stray imaginary mode, of up to 85i cm⁻¹, which pushing the atoms that way didn't remove.", "ωB97M-V": 329.9, "PBE0-D3(BJ)": 318.5, "r²SCAN-D4": 301.0, "ωB97M(2)": 332.7, "CCSD(T)": 331.3}, {"member": "GaCl(NH2)2 (X = Cl)", "ωB97M-V": 444.4, "PBE0-D3(BJ)": 438.3, "r²SCAN-D4": 436.8, "ωB97M(2)": 444.3, "CCSD(T)": 442.9}, {"member": "Ga(NH2)3 (X = NH2, amido)", "ωB97M-V": 374.0, "PBE0-D3(BJ)": 361.3, "r²SCAN-D4": 349.3, "ωB97M(2)": 379.3, "CCSD(T)": 378.9}, {"member": "Ga(NH2)2(NMe2) (X = NMe2, dimethylamido)", "ωB97M-V": 313.9, "PBE0-D3(BJ)": 300.1, "r²SCAN-D4": 285.8, "ωB97M(2)": 323.0, "CCSD(T)": 326.9}], "agreement": {"margin": 4.0, "all methods": {"on_each_member's_sign": {"agree": 4, "disagree": 0}, "on_each_pair's_order": {"agree": 6, "disagree": 0}}, "PBE0-D3(BJ) against ωB97M-V": {"on_each_member's_sign": {"agree": 4, "disagree": 0}, "on_each_pair's_order": {"agree": 6, "disagree": 0}, "mean_difference": -11.0, "mean_absolute_difference_as_percent_of_the_mean_size": 3.0, "mean_absolute_difference_in_changes_between_members_as_percent_of_their_mean_size": 5.6}, "r²SCAN-D4 against ωB97M-V": {"on_each_member's_sign": {"agree": 4, "disagree": 0}, "on_each_pair's_order": {"agree": 6, "disagree": 0}, "mean_difference": -22.3, "mean_absolute_difference_as_percent_of_the_mean_size": 6.1, "mean_absolute_difference_in_changes_between_members_as_percent_of_their_mean_size": 15.4}, "ωB97M(2) against ωB97M-V": {"on_each_member's_sign": {"agree": 4, "disagree": 0}, "on_each_pair's_order": {"agree": 6, "disagree": 0}, "mean_difference": 4.28, "mean_absolute_difference_as_percent_of_the_mean_size": 1.2, "mean_absolute_difference_in_changes_between_members_as_percent_of_their_mean_size": 6.9}, "CCSD(T) against ωB97M-V": {"on_each_member's_sign": {"agree": 4, "disagree": 0}, "on_each_pair's_order": {"agree": 6, "disagree": 0}, "mean_difference": 4.45, "mean_absolute_difference_as_percent_of_the_mean_size": 1.4, "mean_absolute_difference_in_changes_between_members_as_percent_of_their_mean_size": 10.8}}}, {"quantity": "the length of the bond that breaks, in Å", "methods_and_checks": ["Relaxed in PBE0-D3(BJ), in the DFT code. On 33 measured gas-phase bond lengths, PBE0-D3(BJ) is off by a mean of 0.009 Å (0.5%), and passes the marks that were set beforehand."], "members": [{"member": "GaMe(NH2)2 (X = Me)", "PBE0-D3(BJ)": 1.943}, {"member": "GaCl(NH2)2 (X = Cl)", "PBE0-D3(BJ)": 2.136}, {"member": "Ga(NH2)3 (X = NH2, amido)", "PBE0-D3(BJ)": 1.816}, {"member": "Ga(NH2)2(NMe2) (X = NMe2, dimethylamido)", "PBE0-D3(BJ)": 1.81}]}]}